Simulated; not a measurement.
{"formula": "K3CeSn2Se6", "space_group": "C2/m", "property": "electric field gradients and quadrupole couplings", "method": {"name": "r²SCAN+rVV10", "program": "dft", "known_error": "In our tests on 74 crystals, 83 quadrupole couplings of various elements lay typically 10% from the measured ones, and within 25% four times in five, though small ones can be far off."}, "notes": ["The gradients are for atoms at rest. Vzz is the tensor's principal value of largest size. A coupling is the size of eQVzz/h, for the isotope's tabulated quadrupole moment Q (Stone, IAEA, INDC(NDS)-0833, 2021). A site's number counts its element's sites in the structure's order.", "Spin–orbit coupling is left out, which can move the gradients at and beside Ce and Sn. In our tests it moved some heavy elements' by next to nothing, and Bi's in Bi₂Se₃ by over half.", "The remaining notes are on the crystal's structure and ground state.", "r²SCAN leaves the 4f electron of trivalent Ce at the Fermi level, which can make an insulator a metal. A partly filled 4f shell has several states in r²SCAN, and a calculation can end in one that is up to 0.1 eV per atom above the lowest."], "caution": "Some of these results are doubtful; see the notes after them.", "values": {"sites": {"K1": {"Vzz_1e21_V_per_m2": -1.43, "asymmetry": 0.28, "Vzz_axis": "at 45° to its shortest bond (to Se)", "isotope": "39K", "quadrupole_coupling_size_MHz": 2.09, "highest_NQR_line_MHz": 1.06}, "K2": {"Vzz_1e21_V_per_m2": -1.41, "asymmetry": 0.14, "Vzz_axis": "at 45° to its shortest bond (to Se)", "isotope": "39K", "quadrupole_coupling_size_MHz": 2.05, "highest_NQR_line_MHz": 1.03}, "Ce": {"Vzz_1e21_V_per_m2": null}, "Sn": {"Vzz_1e21_V_per_m2": -0.26, "asymmetry": 0.04}, "Se1": {"Vzz_1e21_V_per_m2": -13.7, "asymmetry": 0.34}, "Se2": {"Vzz_1e21_V_per_m2": -13.5, "asymmetry": 0.38}}}, "structure": {"cell": {"a": 7.378, "b": 12.775, "c": 7.881, "beta": 108.14}, "sites": [["K", "2a", 0, 0, 0], ["K", "4g", 0, 0.3299, 0], ["Ce", "2d", 0, 0.5, 0.5], ["Sn", "4h", 0, 0.1662, 0.5], ["Se", "4i", 0.2414, 0, 0.7073], ["Se", "8j", 0.2325, 0.3361, 0.7064]], "relaxed_in": "r²SCAN+rVV10", "starting_structure": "a calculated one from the Alexandria database"}, "ground_state": {"method": "r²SCAN+rVV10", "program": "dft", "energy_above_hull_meV_per_atom": 56, "magnetic_order": "none"}, "notes_on_the_results": {"notes": ["In 10²¹ V/m², Vzz comes out as +5.69 (asymmetry 0.03) at Ce. That isn't given as a value, since the f shell may be partly filled, and this calculation can't be relied on for which of its orbitals are filled.", "At Sn, Se1 and Se2, a coarser mesh of k-points may change the gradient by up to a quarter, or by 0.04 × 10²¹ V/m² where it is small."]}, "run_times": {"this_property": ["r²SCAN+rVV10 single point with electric field gradients, 2 runs (12 atoms): 35 s (525 k-points) and 42 s (256 k-points) on 16 vCPUs."]}}